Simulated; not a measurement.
{"step": "ScCp2* + AlH(CH3)2Cl* → ScHCp2* + Al(CH3)2Cl*", "abbreviations": {"Cp": "cyclopentadienyl, C5H5"}, "face": "Al₃Sc(111)", "about": "Part of a network of reactions for the thermal atomic layer deposition of Al3Sc on itself. The slab was cut from the crystal at rev-vdW-DF2's lattice (a = 4.094 Å), and is 7.3 Å thick, with its lowest 50% of atoms held and Al and Sc outermost. In rev-vdW-DF2 it had the lowest surface energy of 9 endings of 5 low-index faces that aren't polar, each in its smallest cell, at chemical potentials midway between those of the film's equilibria with its two neighbouring solids. In rev-vdW-DF2's tests of this slab with Cl, CO and an adatom, a finer k-mesh than the energies' moved an energy of adsorption by up to 0.03 eV (2.3%), a wider cell (where the site was the same) by 0.04 eV (2.8%), and more held layers by 0.11 eV (7.6%), where the percentages are of those energies' mean size.", "method": "Plane-wave PAW DFT in our DFT code. rev-vdW-DF2 made the structures and vibrations, from starts that learned potentials proposed, and r²SCAN+rVV10, optB88-vdW and RPBE are single points on those structures. optB88-vdW is close kin to rev-vdW-DF2, so their agreement shows little, and RPBE has no dispersion, so it binds large fragments too weakly. A star marks what is adsorbed. Each fragment is alone in its cell on a clean face, where a film that grows is crowded and rough. Energies are electronic, with no zero-point energy unless they say so. The slab is Al84Sc28, with its lowest 56 atoms held, in a cell of 2.03 nm² by 27.5 Å, with a dipole correction. Its k-mesh is 2×2 shifted for structures and 2×2 shifted for energies, which are extrapolated from a Gaussian smearing of 0.2 eV. Each energy had a search for lower electronic states. rev-vdW-DF2's also tested for a magnet, and the other methods have spin only where it found one. Wavenumbers are with the slab held still, so by the reduced mass the stretch of a bond to one of its atoms is too low, by up to about half where that atom is much the lighter. Reactants and products are each at their lowest found, and apart, from runs that aren't among those timed here. For a metal complex that any cycle doses, a whole silane, H2, O2, O3 and N2O, that is only among the forms in which it lands from the gas. Atoms count as bonded within 1.22 times the sum of their covalent radii plus 0.1 Å, and hollows of different stacking aren't told apart.", "search": "The learned potential PET-MAD began 36 scans and 80 guesses with the bonds half made, and refined the lowest, which it also tried at 24 other places. Another learned potential climbed from 32 copies of the lowest tops. DFT tried 2 of the lowest paths, and a lower one may exist. Moves between sites and conformers are taken to be faster than the step. One calculator jumped between all these structures, which is the likely cause of any warning on its trajectory's energy.", "known_errors": ["Against 15 barriers of small molecules on Ru, Rh, Ir and NiAl, derived from measurements (three are those of functionals that match molecular beams, one of them RPBE), the mean absolute error was 0.41 eV (46% of the mean size) in rev-vdW-DF2, 0.50 (55%) in r²SCAN+rVV10, 0.35 (39%) in optB88-vdW and 0.16 (18%) in RPBE. On average rev-vdW-DF2 put the 7 from the gas 0.56 eV (77%) too low, the 5 splittings on the surface 0.29 eV (31%) too low and the 3 recombinations 0.28 eV (22%) too high. In rev-vdW-DF2, 29 differences between them of over 0.2 eV (0.87 on average) were 58% off, and 86% had the right sign. So rev-vdW-DF2 missed our pass mark (0.2 eV and 25%, with differences under 50% off and 85% right in sign). RPBE met it. Trends between faces are barely tested. No measured case had a halogen, a precursor or a large ligand, or was on Mo or a silicide.", "In all 26 whole reactions that were checked against tabulated enthalpies (of metal halides, carbonyls and RuO₄), all four methods put the way from the gaseous precursor to the film too far uphill, by a mean 1.6 to 1.9 eV a molecule (47% to 57% of the mean size). Their spread doesn't show this error, and how it's shared among the steps is unknown.", "A random 162 steps were searched again on PET-MAD alone, about three times as hard and from another seed. In rev-vdW-DF2 its top was over 0.1 eV lower (about 14% of a typical barrier) in 24, and that much higher in 11. Only 10 of the lower ones were converged saddles that lead to the products, and those were at most 0.5 eV lower.", "As a test of the program alone, VASP made r²SCAN+rVV10 single points on the same structures for 1099 steps of smaller fragments without spin. Its barriers differed from our DFT code's by a mean 0.004 eV (0.6% of their mean size), and by at most 0.03."], "outcome": "The top is a saddle that was converged on DFT's forces, with a negative curvature along its mode. DFT relaxations from its two sides gave the structures before and after it. Those could stop at 0.05 eV/Å, so either may be a shelf and no true minimum. It's the highest point of a path of several stages, not all of which DFT followed.", "top_above_the_reactants_eV": {"rev-vdW-DF2": 0.86, "r²SCAN+rVV10": 0.91, "optB88-vdW": 0.78, "RPBE": 0.88, "range": "0.13 eV, 15% of their mean size (0.13 eV without RPBE)"}, "reaction_energy_eV": {"rev-vdW-DF2": -0.2, "r²SCAN+rVV10": -0.2, "optB88-vdW": -0.18, "RPBE": -0.15, "range": "0.05 eV, 27% of their mean size (0.02 eV without RPBE)", "signs": "agree"}, "rates": {"about": "By transition-state theory, at kT/h over the highest in free energy of the top and the two sides, with no tunnelling, diffusion or count of equivalent paths. Where two fragments meet, a constant is per site, and is to be multiplied by both coverages. The adsorbate's atoms vibrate harmonically on a rigid slab, with imaginary modes and those under 50 cm⁻¹ raised to that, which understates the entropy of what is loosely bound.", "°C": [200, 300, 400], "forward": {"rev-vdW-DF2_zero_point_change_to_the_top_eV": 0.01, "rev-vdW-DF2_prefactor_over_the_top_at_300_°C_per_s": "6.0e+11", "log10_rate_constant_per_s": {"rev-vdW-DF2": [2.6, 4.2, 5.3], "r²SCAN+rVV10": [2.1, 3.7, 4.9], "optB88-vdW": [3.5, 4.9, 5.9], "RPBE": [2.3, 4.0, 5.1], "range": [1.4, 1.2, 1.0], "range_without_RPBE": [1.4, 1.2, 1.0]}}, "backward": {"rev-vdW-DF2_zero_point_change_to_the_top_eV": 0.01, "rev-vdW-DF2_prefactor_over_the_top_at_300_°C_per_s": "8.3e+11", "log10_rate_constant_per_s": {"rev-vdW-DF2": [0.6, 2.6, 4.0], "r²SCAN+rVV10": [0.1, 2.1, 3.6], "optB88-vdW": [1.7, 3.5, 4.7], "RPBE": [0.8, 2.8, 4.1], "range": [1.6, 1.4, 1.1], "range_without_RPBE": [1.6, 1.4, 1.1]}}}, "in_rev-vdW-DF2": {"apart": {"ScCp2*": "Sc to 3 Al and 1 Sc; C to 1 Sc (×5)", "AlH(CH3)2Cl*": "Al to 1 Sc; Cl to 1 Sc; H to 1 Al and 1 Sc", "Al(CH3)2Cl*": "Al to 2 Al and 1 Sc; Cl to 1 Sc", "ScHCp2*": "Sc to 3 Al; C to 1 Sc (×5); H to 1 Al and 1 Sc"}, "along_the_path": {"before": {"eV_against_the_top_on_the_structures_mesh": -0.66, "parting_Al22–H32_Å": 1.69, "forming_Sc1–H32_Å": 1.97, "bonded": "Sc to 1 Al and 1 Sc; C to 1 Sc; H to 1 Sc; Cl to 1 Sc"}, "top": {"eV_against_the_top_on_the_structures_mesh": 0.0, "parting_Al22–H32_Å": 2.26, "forming_Sc1–H32_Å": 2.14, "bonded": "Sc to 2 Al and 1 Sc; C to 1 Sc; H to 1 Sc; Cl to 1 Sc; H to 1 Al"}, "after": {"eV_against_the_top_on_the_structures_mesh": -0.71, "parting_Al22–H32_Å": 3.95, "forming_Sc1–H32_Å": 2.03, "bonded": "Sc to 2 Al and 1 Sc; C to 1 Sc; H to 1 Sc; Al to 2 Al and 1 Sc; Cl to 1 Sc; H to 1 Al"}}, "at_the_top": {"bonds_to_the_slab_Å": {"Sc1–Al(s)": [3.19, 3.3], "Sc1–Sc(s)": [3.6], "C8–Sc(s)": [2.73], "H9–Sc(s)": [2.17], "Cl31–Sc(s)": [2.61], "H32–Al(s)": [1.8]}, "own_bonds_Å": {"Sc1–C2": 2.5, "Sc1–C4": 2.52, "C2–C4": 1.42, "Sc1–C6": 2.51, "C4–C6": 1.41, "Sc1–C8": 2.45, "C6–C8": 1.43, "Sc1–C10": 2.48, "C2–C10": 1.41, "C8–C10": 1.43, "Sc1–C12": 2.48, "Sc1–C14": 2.51, "C12–C14": 1.42, "Sc1–C16": 2.52, "C14–C16": 1.41, "Sc1–C18": 2.51, "C16–C18": 1.42, "Sc1–C20": 2.49, "C12–C20": 1.42, "C18–C20": 1.42, "Al22–C23": 1.97, "Al22–C27": 1.99, "Al22–Cl31": 2.25, "Sc1–H32": 2.14}, "bader_charge_e": -0.64, "bader_charges_e": {"Sc1": 1.61, "C2": -0.14, "C4": -0.12, "C6": -0.15, "C8": -0.29, "C10": -0.14, "C12": -0.15, "C14": -0.13, "C16": -0.16, "C18": -0.18, "C20": -0.15, "Al22": 2.11, "C23": -0.68, "C27": -0.71, "Cl31": -0.84}, "work_function_eV": {"clean": 4.43, "with_it": 4.04}, "d_band_centre_of_the_bonded_atoms_when_clean_eV": 1.96, "largest_move_of_a_slab_atom_Å": 0.39, "wavenumbers_cm-1": "134i 42 47 49 55 74 80 86 93 96 101 115 123 140 148 168 188 194 207 219 232 246 258 288 320 340 370 510 560 572 590 592 599 603 604 629 652 679 695 718 767 778 780 799 817 822 827 835 846 860 880 901 917 972 1001 1019 1030 1038 1052 1053 1060 1125 1128 1134 1150 1167 1216 1248 1335 1353 1364 1369 1377 1383 1402 1409 1415 1421 1428 1432 2787 2892 2917 2963 2985 2987 3039 3082 3112 3117 3121 3129 3139 3146 3154 3161", "structure_Å": "Sc1 0.00 0.00 2.97; C2 0.48 1.75 4.68; H3 1.08 1.50 5.55; C4 -0.94 1.67 4.61; H5 -1.60 1.35 5.41; C6 -1.34 2.09 3.33; H7 -2.36 2.16 2.95; C8 -0.16 2.41 2.59; H9 -0.16 3.10 1.71; C10 0.96 2.24 3.45; H11 1.99 2.45 3.19; C12 0.03 -1.48 4.95; H13 0.49 -1.13 5.87; C14 -1.34 -1.35 4.60; H15 -2.11 -0.87 5.20; C16 -1.54 -1.96 3.35; H17 -2.49 -2.02 2.81; C18 -0.30 -2.50 2.93; H19 -0.09 -3.11 2.04; C20 0.68 -2.20 3.91; H21 1.72 -2.50 3.87; Al22 4.11 -0.06 2.96; C23 3.38 0.04 4.79; H24 4.14 -0.47 5.39; H25 3.35 1.09 5.13; H26 2.41 -0.43 5.00; C27 5.78 1.01 3.04; H28 6.58 0.73 2.33; H29 6.17 0.83 4.06; H30 5.60 2.09 2.94; Cl31 4.44 -2.25 2.55; H32 1.99 -0.12 2.18; Sc(s) -0.13 1.90 -0.09; Al(s) -0.72 -0.89 -0.01; Al(s) 2.06 0.03 0.39; Sc(s) 4.29 -1.94 -0.04"}}, "notes": ["Al(CH3)2Cl* is taken as it lands from the gas, with no full bond from its Al to the slab. A form with one may be much lower, and may be the one in which it lands on another face.", "Whatever has over nine atoms other than H is in a wider cell than the rest. Each energy is taken against its own cell's clean slab."], "doubts": ["Some of these results are doubtful; see the notes after them."], "notes_on_the_results": {"doubts": ["ScHCp2* has a ring that lies on the slab, and holds its Sc by only one carbon, so it's well on the way to splitting."]}, "run_times": ["a search for a fragment's poses with the learned potential PET-MAD (133 atoms): 1,210 s on 16 vCPUs (AMD EPYC).", "a search for a step's saddles with the learned potential PET-MAD (144 atoms): 6,648 s on 16 vCPUs (Intel Xeon).", "rev-vdW-DF2 search for a saddle and its ends in our DFT code, with the learned potential PET-MAD choosing the steps (144 atoms): 1,600 s on 16 vCPUs (AMD EPYC).", "rev-vdW-DF2 relaxation of a slab in our DFT code (112 atoms): 53 s on 16 vCPUs (AMD EPYC).", "rev-vdW-DF2 single point on a slab in our DFT code, with a search for lower electronic states, 3 runs (112 to 144 atoms): 47 to 405 s each on 16 vCPUs (AMD EPYC).", "r²SCAN+rVV10 single point on a slab in our DFT code, with a search for lower electronic states, 2 runs (112 to 144 atoms): 118 to 153 s each on 16 vCPUs (AMD EPYC).", "optB88-vdW single point on a slab in our DFT code, with a search for lower electronic states, 2 runs (112 to 144 atoms): 37 to 145 s each on 16 vCPUs (AMD EPYC, Intel Xeon).", "RPBE single point on a slab in our DFT code, with a search for lower electronic states, 2 runs (112 to 144 atoms): 37 to 68 s each on 16 vCPUs (AMD EPYC, Intel Xeon).", "searches for saddles and their ends with a learned potential, and not DFT (144 atoms): 29 s on one shared H100.", "rev-vdW-DF2 force constants of an adsorbate by finite differences in our DFT code, 6 runs (144 atoms): 838 to 2,483 s each on 16 vCPUs (AMD EPYC, Intel Xeon)."]}